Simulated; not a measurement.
{"formula": "Ca2FeIr3Ge4", "space_group": "P-4m2", "property": "relaxed structure and formation energy", "method": {"name": "r²SCAN", "program": "dft", "known_error": "On magnetic metals in our tests, it missed measured formation enthalpies by 0.08 eV per atom and volumes by 2% on average. Its competing phases and elements may have used any of our builds. Put on one zero, their energies agreed within 0.13 meV per atom in nine of ten, but about one magnetic run in fifty ended in another state."}, "notes": ["A learned potential took the relaxation's first steps, and DFT finished it. No distortion of lower symmetry was looked for, except any that an order of spins or orbitals brings, so the crystal may be unstable against one.", "The values with spin–orbit coupling rest on a further run, with no atom moved and the spins started along c. All the others leave it out.", "The hull is built from a list of measured and predicted phases of these elements, in the same method. Most of those were relaxed by a learned potential and then loosely by DFT, which in a few left the potential's cell as it was.", "In our tests the cohesive energies of 22 transition metals missed by 0.4 eV per atom on average, and a compound carries its elements' errors in proportion.", "The states at the Fermi level are averaged over about 0.1 eV.", "A label such as Ir1 counts that element's sites, in the structure's order.", "Our list of phases has no other structure of this formula, so none was compared.", "r²SCAN puts the magnetic metals Cr, Fe and Co too low in energy beside many of their compounds, so one that has been made can seem unstable, most of all where that element is among its competing phases. In our tests, the formation energies of CoSb, Co₂P, Zr₂Co, HfCo₂, FeGe, FeSi and Cr₃Si lay about 0.1 to 0.2 eV per atom above measured ones, but those of Pt's alloys with Cr or Fe (CrPt₃, FePt, FePt₃ and Fe₃Pt) lay about as far below.", "r²SCAN can give a metal moments that are too large, or that the real one lacks, and can choose the wrong order."], "caution": "Some of these results are doubtful; see the notes after them.", "structure": {"cell": {"a": 4.121, "c": 10.513}, "sites": [["Ca", "2g", 0, 0.5, 0.2487], ["Fe", "1a", 0, 0, 0], ["Ir", "1b", 0.5, 0.5, 0], ["Ir", "2g", 0, 0.5, 0.6296], ["Ge", "1c", 0.5, 0.5, 0.5], ["Ge", "1d", 0, 0, 0.5], ["Ge", "2g", 0, 0.5, 0.8668]], "relaxed_in": "r²SCAN", "before_relaxation": {"source": "a calculated one from the Alexandria database", "space_group": "P-4m2", "cell": {"a": 4.237, "c": 10.096}, "sites": [["Ca", "2g", 0, 0.5, 0.2435], ["Fe", "1a", 0, 0, 0], ["Ir", "1b", 0.5, 0.5, 0], ["Ir", "2g", 0, 0.5, 0.6305], ["Ge", "1c", 0.5, 0.5, 0.5], ["Ge", "1d", 0, 0, 0.5], ["Ge", "2g", 0, 0.5, 0.8783]]}}, "values": {"formation_energy_eV_per_atom": -0.553, "energy_above_hull_meV_per_atom": 87, "cohesive_energy_eV_per_atom": 5.13, "band_gap_eV": 0.0, "states_at_fermi_level_per_eV_per_atom": 0.51, "unenhanced_sommerfeld_coefficient_mJ_per_K2_per_mol_of_atoms": 1.2, "density_g_per_cm3": 9.33, "volume_Å3_per_atom": 17.85, "magnetic_order": "antiferromagnetic", "kind_of_order_is_decided_in_this_method": true, "net_moment_μB_per_formula_unit": 0.0, "formation_energy_with_spin_orbit_eV_per_atom": -0.544, "band_gap_with_spin_orbit_eV": 0.0, "states_at_fermi_level_with_spin_orbit_per_eV_per_atom": 0.51, "dimensions_of_bonding": 3, "is_polar": false, "nearest_neighbours_Å": {"Ir–Ge": 2.47, "Fe–Ge": 2.49, "Ca–Ge": 3.16}, "neighbours": {"Ca": "8 Ge (4 at 3.16 and 4 at 3.35 Å), 6 Ir (4 at 3.18 and 2 at 3.33 Å) and 2 Fe at 3.33 Å [1 more Ge at 4.01 Å]", "Fe": "4 Ge at 2.49 Å, 4 Ir at 2.91 Å and 4 Ca at 3.33 Å", "Ir1": "4 Ge at 2.49 Å, 4 Fe at 2.91 Å and 4 Ca at 3.33 Å", "Ir2": "5 Ge (4 at 2.47 and 1 at 2.49 Å) and 4 Ca at 3.18 Å", "Ge1 and Ge2": "4 Ir at 2.47 Å, 4 Ge at 2.91 Å and 4 Ca at 3.35 Å [distorted cuboctahedron]", "Ge3": "2 Fe at 2.49 Å, 3 Ir at 2.49 Å and 4 Ca at 3.16 Å"}, "shortest_distances_of_other_pairs_Å": {"Ir–Ir": 3.99}, "lowest_mixture_of_other_formulas": [{"formula": "CaIr2Ge2", "space_group": "I4/mmm", "share_of_atoms": 0.75, "formation_energy_eV_per_atom": -0.736, "structure_is_from": "the Materials Project"}, {"formula": "Fe3Ge", "space_group": "Pm-3m", "share_of_atoms": 0.133, "formation_energy_eV_per_atom": -0.075, "structure_is_from": "the Materials Project"}, {"formula": "CaGe", "space_group": "Cmcm", "share_of_atoms": 0.067, "formation_energy_eV_per_atom": -0.757, "structure_is_from": "the Materials Project"}, {"formula": "CaGe2", "space_group": "R-3m", "share_of_atoms": 0.05, "formation_energy_eV_per_atom": -0.56, "structure_is_from": "the Materials Project"}], "energy_above_that_mixture_meV_per_atom": 87}, "notes_on_the_results": {"notes": ["The formation energy is relative to fcc Ca, ferromagnetic bcc Fe, fcc Ir and diamond Ge.", "In its magnetic order, a distortion strains the crystal by up to 0.7% and shifts atoms by up to 0.01 Å, which is averaged out in the structure that is given."]}, "run_times": {"relaxation_and_ground_state": ["The learned potential PET-OMat, first guess at the structure, which DFT may not use (10 atoms): 10 s on 4 vCPUs (AMD EPYC).", "r²SCAN single point, 7 runs (10 atoms): from 10 s (196 k-points, light settings) to 81 s (486 k-points, spin-polarised) on 4 vCPUs (AMD EPYC), summing to 3.7 min.", "r²SCAN single point, 10 runs (spin-polarised): from 12 s (20 atoms, 100 k-points, light settings) to 72 s (40 atoms, 50 k-points, light settings) on 16 vCPUs (AMD EPYC), summing to 5.1 min.", "r²SCAN relaxation, 4 runs (spin-polarised): from 27 s (10 atoms, 256 k-points, 6 steps) to 1.9 min (20 atoms, 120 k-points, 9 steps) on 16 vCPUs (AMD EPYC), summing to 4.9 min.", "r²SCAN single point with band energies (20 atoms, 240 k-points, bands at 147 k-points, spin-polarised): 2.1 min on 16 vCPUs (AMD EPYC).", "r²SCAN single point with density of states (20 atoms, 72 k-points, 576-point k-mesh for the density of states, spin-polarised): 80 s on 16 vCPUs (AMD EPYC).", "r²SCAN+SOC single point with density of states (20 atoms, 72 k-points, 576-point k-mesh for the density of states): 3.1 min on 16 vCPUs (AMD EPYC).", "Together these used 4.7 vCPU-hours."]}}